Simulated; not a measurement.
{"formula": "Ra3SrBi2O9", "space_group": "P-3m1", "property": "relaxed structure and formation energy", "method": {"name": "r²SCAN", "program": "dft", "known_error": "On oxides and halides in our tests, it missed measured formation enthalpies by 0.07 eV per atom and volumes by 1% on average."}, "notes": ["A learned potential took the relaxation's first steps, and DFT finished it. No distortion of lower symmetry was looked for, except any that an order of spins or orbitals brings, so the crystal may be unstable against one.", "The values with spin–orbit coupling rest on a further run, with no atom moved. All the others leave it out. In our tests on four compounds of Pb, formation energies lay 0.12 eV per atom below measured enthalpies on average without the coupling, and 0.03 below with it.", "The hull is built from a list of measured and predicted phases of these elements, in the same method. Most of those were relaxed by a learned potential and then loosely by DFT, which in a few left the potential's cell as it was.", "Without spin–orbit coupling, which lowers free atoms of Tl, Pb, Bi and Po, the cohesive energy is too high.", "A label such as Ra1 counts that element's sites, in the structure's order.", "The formation energy is relative to bcc Ra, fcc Sr (ferromagnetic in r²SCAN, unlike the real metal; the moments lower that metal by about 8 meV per Sr atom), rhombohedral Bi and O₂ molecules.", "Our list of phases has no other structure of this formula, so none was compared.", "Nearly all the compounds of Ra from which the hull is built are copies of like elements' compounds, so a missing competing phase is likelier than usual.", "Radium has no stable isotope, so this crystal is radioactive."], "caution": "Some of these results are doubtful; see the notes after them.", "structure": {"cell": {"a": 6.208, "c": 7.678}, "sites": [["Ra", "1a", 0, 0, 0], ["Ra", "2d", "1/3", "2/3", 0.3324], ["Sr", "1b", 0, 0, 0.5], ["Bi", "2d", "1/3", "2/3", 0.8348], ["O", "3e", 0.5, 0, 0], ["O", "6i", 0.175, 0.825, 0.6879]], "relaxed_in": "r²SCAN", "before_relaxation": {"source": "a guess, made by putting other elements into another crystal's structure, with its cell estimated from like compounds, by learned potentials and a fit to DFT's volumes", "space_group": "P-3m1", "cell": {"a": 6.25, "c": 7.775}, "sites": [["Ra", "1a", 0, 0, 0], ["Ra", "2d", "1/3", "2/3", 0.3314], ["Sr", "1b", 0, 0, 0.5], ["Bi", "2d", "1/3", "2/3", 0.8357], ["O", "3e", 0.5, 0, 0], ["O", "6i", 0.1748, 0.8252, 0.688]]}}, "values": {"formation_energy_eV_per_atom": -2.14, "energy_above_hull_meV_per_atom": 0, "cohesive_energy_eV_per_atom": 4.56, "band_gap_eV": 0.48, "gap_is_direct": false, "least_direct_gap_eV": 0.59, "density_g_per_cm3": 8.6, "volume_Å3_per_atom": 17.09, "magnetic_order": "none", "formation_energy_with_spin_orbit_eV_per_atom": -2.077, "band_gap_with_spin_orbit_eV": 0.47, "least_direct_gap_with_spin_orbit_eV": 0.54, "dimensions_of_bonding": 3, "is_polar": false, "nearest_neighbours_Å": {"Bi–O": 2.04, "Sr–O": 2.37, "Ra–O": 3.05}, "neighbours": {"Ra1": "12 O (6 at 3.05 and 6 at 3.10 Å) [RaO₁₂ cuboctahedron]", "Ra2": "12 O (6 at 3.11, 3 at 3.12 and 3 at 3.22 Å) [RaO₁₂ cuboctahedron]", "Sr": "6 O at 2.37 Å [SrO₆ octahedron, angles 87 to 93°]", "Bi": "6 O (3 at 2.04 and 3 at 2.20 Å) [BiO₆ octahedron]", "O1": "2 Bi at 2.20 Å (180° apart) and 4 Ra (2 at 3.10 and 2 at 3.12 Å)", "O2": "1 Bi at 2.04 Å, 1 Sr at 2.37 Å and 4 Ra (1 at 3.05, 2 at 3.11 and 1 at 3.22 Å)"}, "shortest_distances_of_other_pairs_Å": {"Ra–Bi": 3.8, "Ra–Sr": 3.81}, "lowest_mixture_of_other_formulas": [{"formula": "Ra4SrBi3O12", "space_group": "Im-3m", "share_of_atoms": 0.889, "formation_energy_eV_per_atom": -2.082, "structure_is_by_analogy": true}, {"formula": "RaO2", "space_group": "I4/mmm", "share_of_atoms": 0.067, "formation_energy_eV_per_atom": -1.966, "structure_is_by_analogy": true}, {"formula": "SrO", "space_group": "Fm-3m", "share_of_atoms": 0.044, "formation_energy_eV_per_atom": -2.976, "structure_is_from": "the Materials Project"}], "energy_above_that_mixture_meV_per_atom": -26}, "notes_on_the_results": {"notes": ["With a gap as narrow as this crystal's, r²SCAN can put the wrong valley lowest, as it does in Ge.", "Through its 12 O, Ra1 shares faces with 6 Ra, 2 Sr and 6 Bi, and corners with 12 Ra. Through its 12 O, Ra2 shares faces with 6 Ra, 3 Sr and 5 Bi, and corners with 12 Ra. Through its 6 O, Sr shares faces with 8 Ra, and corners with 6 Bi. Through its 6 O, Bi shares faces with 8 Ra, and corners with 3 Sr and 3 Bi (Bi–O–Bi 180°).", "The relaxed crystal is itself among the listed phases, one built by analogy with a form of Ba₃SrBi₂O₉.", "No moments survive from a start with parallel spins.", "The band gap is indirect, from A to Γ. The least direct gap lies at Γ.", "Spin–orbit coupling changes the gap by at most a third, and on average narrows the direct gaps by under a third of the least one, so the bands are taken not to be inverted by it.", "In r²SCAN, a gap as narrow as this crystal's is often half the real one, or less."]}, "run_times": {"relaxation_and_ground_state": ["The learned potential PET-MAD, first guess at the structure, which DFT may not use (15 atoms): 18 s on 4 vCPUs (AMD EPYC).", "r²SCAN single point, 3 runs (15 atoms): from 9 s (4×4×4 k-mesh) to 17 s (36 k-points, spin-polarised) on 4 vCPUs (AMD EPYC), summing to 38 s.", "r²SCAN relaxation (15 atoms, 100 k-points, 6 steps): 24 s on 16 vCPUs (Intel Xeon).", "r²SCAN single point with band energies (15 atoms, 100 k-points, bands at 84 k-points): 11 s on 16 vCPUs (AMD EPYC).", "r²SCAN single point with band energies (15 atoms, 100 k-points, bands at 36 k-points): 16 s on 4 vCPUs (AMD EPYC).", "r²SCAN+SOC single point with band energies, 2 runs (15 atoms, 4×4×4 k-mesh): 42 s (bands at 10 k-points) and 5.0 min (with a search for the band edges over many further k-points) on 16 vCPUs.", "Together these used 1.7 vCPU-hours."]}}